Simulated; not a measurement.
{"formula": "Nb2O5", "space_group": "I4/mmm", "property": "core-level shift in X-ray photoemission", "of": {"line": "Nb 3d", "reference": "niobium, in space group 229"}, "method": {"name": "r²SCAN without spin–orbit coupling, with a core electron taken out of one atom in a supercell of 168 atoms, and the valence electrons relaxed (ΔSCF). Our own script subtracts the reference crystal's result", "program": "VASP 6.6.1, with our DFT code and pydefect 0.10.1 for a charged supercell's images", "known_error": "In our tests on 16 lines of oxides with a gap, 11 shifts were 0.4 to 1.5 eV above the measured ones, by 1.1 on average, and the others, which were Ti's and those of the narrow-gap Bi₂O₂Se, were up to 0.8 below them."}, "notes": ["The hole leaves the supercell charged. The screening part includes a correction of +0.31 eV for its periodic images, with the electrons' permittivity of 4.6 to 5.2 that our DFT code gives in r²SCAN.", "Counted from the valence band's top, as the known error's measurements of such crystals are too, a shift tells as much of that top as of the atom's charge. Counted from the Fermi level, as most spectra are, the line would lie higher by up to that top's real distance from the conduction band. The top is r²SCAN's, whose error differs between kinds of state, so a small shift between two crystals with unlike tops may be the functional's.", "The sites of Nb are numbered as the structure lists them, and a value without a site is the mean over its atoms.", "A positive shift is a higher binding energy than the reference's. The initial-state part is from the level's depth in the ground state, and the screening part is positive where the hole is screened less well than in the reference. Satellites, vibrations and surfaces are left out.", "The level's depth is from the crystal's own cell, and the screening part from two runs of the supercell with the same settings, with the hole and without. There the hole's atom is a species of its own, and the others may have softer PAW files.", "The reference was calculated at its measured structure.", "The remaining notes are on the crystal's structure and ground state.", "A real form can lie above another if it is made at high pressure or temperature. DFT can also misrank two forms, as r²SCAN puts rutile above anatase, and hcp Co above bcc.", "The gap in r²SCAN is typically 20 to 30% too narrow, by our tests."], "caution": "The crystal's structure or ground state is in some doubt; see the notes after the results.", "structure": {"cell": {"a": 20.457, "c": 3.802}, "sites": [["Nb", "8i", 0.1313, 0, 0], ["Nb", "8i", 0.4003, 0, 0], ["Nb", "16l", 0.1351, 0.2662, 0], ["O", "8h", 0.0698, 0.0698, 0], ["O", "8h", 0.2061, 0.2061, 0], ["O", "8j", 0.0665, 0.5, 0], ["O", "8j", 0.3554, 0.5, 0], ["O", "16l", 0.0693, 0.2099, 0], ["O", "16l", 0.0687, 0.3475, 0], ["O", "16l", 0.2104, 0.3513, 0]], "relaxed_in": "r²SCAN", "starting_structure": "a calculated one from the Materials Project"}, "values": {"binding_energy_from_the_valence_band_top_eV": 205.01, "binding_energy_shift_eV": 2.71, "initial_state_part_eV": 0.87, "screening_part_eV": 1.85, "binding_energy_from_the_valence_band_top_by_site_eV": {"Nb1": 204.76, "Nb2": 205.34, "Nb3": 204.98}, "binding_energy_shift_by_site_eV": {"Nb1": 2.46, "Nb2": 3.04, "Nb3": 2.68}, "initial_state_part_by_site_eV": {"Nb1": 0.72, "Nb2": 1.07, "Nb3": 0.84}, "screening_part_by_site_eV": {"Nb1": 1.74, "Nb2": 1.96, "Nb3": 1.84}, "counted_from": "the valence band's top", "reference_counted_from": "the Fermi level"}, "ground_state": {"method": "r²SCAN", "program": "our DFT code", "energy_above_hull_meV_per_atom": 16, "magnetic_order": "none"}, "notes_on_the_results": {"notes": ["The remaining notes are on the crystal's structure and ground state.", "The crystal lies 16 meV per atom above another structure of this formula, a measured one (COD 1528678) in space group C2/c."]}, "run_times": {"this_property": ["Our DFT code, r²SCAN DFPT permittivity and Born charges with their ground state (56 atoms, 40 k-points, further k-points of its own for the field's response): 91 s on 16 vCPUs (AMD EPYC).", "pydefect, image-charge correction: 1 s on 4 vCPUs (AMD EPYC).", "Its runs, timed or not, include those on its reference."]}}